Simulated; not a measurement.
{"formula": "CaAl4O7", "space_group": "C2/c", "property": "Bader charges", "method": {"name": "r²SCAN, with Bader's analysis of the density", "program": "our DFT code", "known_error": "In our tests on over 100 crystals, our DFT code's and VASP's mean charges of an element differed by 0.01 e in the median, and by about 0.3 e at most, in perchlorates, where our DFT code's match a calculation with all the electrons."}, "notes": ["Sites are numbered by element in the order of the structure's list, and are given only where an element's atoms differ by 0.05 e or more.", "A Bader charge is not an oxidation state: in a salt it's usually smaller, and in an alloy it also counts how the atoms share the space.", "Our own script averages the atoms' charges, and gives any maximum of the density on a bond between two like atoms of a non-metal or metalloid to those atoms.", "The remaining notes are on the crystal's structure and ground state.", "The gap in r²SCAN is typically 20 to 30% too narrow, by our tests."], "structure": {"cell": {"a": 12.856, "b": 8.875, "c": 5.449, "beta": 106.51}, "sites": [["Ca", "4e", 0, 0.1937, 0.25], ["Al", "8f", 0.1204, 0.4405, 0.7443], ["Al", "8f", 0.1632, 0.0861, 0.8038], ["O", "4e", 0, 0.468, 0.25], ["O", "8f", 0.1153, 0.0533, 0.0689], ["O", "8f", 0.1185, 0.2549, 0.6488], ["O", "8f", 0.1929, 0.4435, 0.0809]], "relaxed_in": "r²SCAN", "starting_structure": "a measured one from the Crystallography Open Database"}, "values": {"mean_charges_e": {"Ca": 1.64, "Al": 2.57, "O": -1.7}, "charges_of_unlike_sites_e": {"O1": -1.69, "O2": -1.68, "O3": -1.69, "O4": -1.74}, "mean_basin_volumes_Å3": {"Ca": 12.6, "Al": 3.5, "O": 17.5}}, "ground_state": {"method": "r²SCAN", "program": "our DFT code", "energy_above_hull_meV_per_atom": 2, "magnetic_order": "none"}, "run_times": {"this_property": ["Our DFT code, r²SCAN single point with Bader charges (24 atoms, 135 k-points): 11 s on 16 vCPUs (Intel Xeon)."]}}